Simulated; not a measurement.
{"formula": "LaNi2Ag3", "space_group": "P6/mmm", "property": "relaxed structure and formation energy", "method": {"name": "r²SCAN", "program": "dft", "known_error": "On alloys and other crystals with few anions or none in our tests, it missed measured formation enthalpies by 0.05 eV per atom and volumes by 1.5% on average. Its competing phases and elements may have used any of our builds. Put on one zero, their energies agreed within 0.13 meV per atom in nine of ten, but about one magnetic run in fifty ended in another state."}, "notes": ["A learned potential took the relaxation's first steps, and DFT finished it. No distortion of lower symmetry was looked for, except any that an order of spins or orbitals brings, so the crystal may be unstable against one.", "The hull is built from a list of measured and predicted phases of these elements, in the same method. Most of those were relaxed by a learned potential and then loosely by DFT, which in a few left the potential's cell as it was.", "In our tests the cohesive energies of 22 transition metals missed by 0.4 eV per atom on average, and a compound carries its elements' errors in proportion.", "The states at the Fermi level are averaged over about 0.1 eV.", "The formation energy is relative to double hcp La, ferromagnetic fcc Ni and fcc Ag.", "Our list of phases has no other structure of this formula, so none was compared."], "values": {"formation_energy_eV_per_atom": -0.064, "energy_above_hull_meV_per_atom": 147, "cohesive_energy_eV_per_atom": 3.71, "band_gap_eV": 0.0, "states_at_fermi_level_per_eV_per_atom": 0.34, "unenhanced_sommerfeld_coefficient_mJ_per_K2_per_mol_of_atoms": 0.79, "density_g_per_cm3": 8.87, "volume_Å3_per_atom": 18.09, "magnetic_order": "none", "dimensions_of_bonding": 3, "is_polar": false, "nearest_neighbours_Å": {"Ni–Ag": 2.66, "La–Ni": 3.11}, "neighbours": {"La": "6 Ni at 3.11 Å and 12 Ag at 3.45 Å", "Ni": "6 Ag at 2.66 Å, 3 La at 3.11 Å and 3 Ni at 3.11 Å", "Ag": "4 Ni at 2.66 Å, 4 Ag at 2.70 Å and 4 La at 3.45 Å [icosahedron]"}, "lowest_mixture_of_other_formulas": [{"formula": "La14Ag51", "space_group": "P-6", "share_of_atoms": 0.464, "formation_energy_eV_per_atom": -0.253, "structure_is_from": "the Materials Project"}, {"formula": "LaNi5", "space_group": "P6/mmm", "share_of_atoms": 0.4, "formation_energy_eV_per_atom": -0.235, "structure_is_from": "the Materials Project"}, {"formula": "Ag", "share_of_atoms": 0.136}], "energy_above_that_mixture_meV_per_atom": 147}, "structure": {"cell": {"a": 5.39, "c": 4.314}, "sites": [["La", "1a", 0, 0, 0], ["Ni", "2c", "1/3", "2/3", 0], ["Ag", "3g", 0.5, 0, 0.5]], "relaxed_in": "r²SCAN", "before_relaxation": {"source": "a guess, made by putting other elements into another crystal's structure, and relaxing or resizing it with learned potentials", "space_group": "P6/mmm", "cell": {"a": 5.379, "c": 4.331}, "sites": [["La", "1a", 0, 0, 0], ["Ni", "2c", "1/3", "2/3", 0], ["Ag", "3g", 0.5, 0, 0.5]]}}, "notes_on_the_results": {"notes": ["The relaxed crystal is itself among the listed phases, one built by analogy with a form of LaNi₂Cu₃.", "No lower state came from starting with parallel spins."]}, "run_times": {"relaxation_and_ground_state": ["The learned potential PET-OMat, first guess at the structure, which DFT may not use (6 atoms): 9 s on 4 vCPUs (AMD EPYC).", "r²SCAN single point, 5 runs (6 atoms): from 5 s (392 k-points, light settings) to 11 s (150 k-points, spin-polarised) on 4 vCPUs (Intel Xeon), summing to 41 s.", "r²SCAN relaxation (6 atoms, 441 k-points, 4 steps): 19 s on 4 vCPUs (Intel Xeon).", "r²SCAN single point with band energies (6 atoms, 576 k-points, bands at 166 k-points): 17 s on 4 vCPUs (Intel Xeon).", "Together these used 5.7 vCPU-minutes."]}}